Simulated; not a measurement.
{"formula": "Ra2CrPaO6", "space_group": "Fm-3m", "property": "magnetic ground state among collinear orders", "method": {"name": "r²SCAN+U (U = 1 eV on Cr)", "program": "dft", "known_error": "On oxides and halides with a U in our tests, it told rightly whether a magnet has a net moment or is an antiferromagnet in 158 of 184, missed measured ordered moments by 0.3 μB on average, and gave an order to 10 of 11 that really have none."}, "notes": ["The moments are spins alone, and a site's is that within a sphere whose radius is about 0.4 of its atom's shortest bond.", "The values with spin–orbit coupling rest on a further run, with no atom moved and the spins started along c. All the others leave it out.", "Nearly all the compounds of Ra from which the hull is built are copies of like elements' compounds, so a missing competing phase is likelier than usual.", "Few compounds of Pa have been made, so a missing competing phase is likelier than usual.", "In our tests on oxides, the gap in r²SCAN with a U missed measured ones by 0.5 eV on average, and was about as often too wide as too narrow."], "caution": "Some of these results are doubtful; see the notes after them.", "values": {"magnetic_order": "antiferromagnetic", "kind_of_order_is_decided_in_this_method": true, "net_moment_μB_per_formula_unit": 0.0, "site_moments_μB": {"Cr": [2.48, -2.48]}, "with_spin_orbit": {"sizes_of_spin_moments_μB": {"Cr": 2.48}}, "without_it_on_the_same_k_points": {"sizes_of_spin_moments_μB": {"Cr": 2.48}}, "list_of_orders": [{"order": "the ground state's order (spins opposed in 2/3 of the Cr–Cr pairs at 5.98 Å)", "energy_meV_per_magnetic_atom": -5.4}, {"order": "spins opposed in half of the Cr–Cr pairs at 5.98 Å", "energy_meV_per_magnetic_atom": -4.9}, {"order": "parallel spins", "energy_meV_per_magnetic_atom": 0}, {"order": "no moments", "energy_meV_per_magnetic_atom": 3289}]}, "structure": {"cell": {"a": 8.456}, "sites": [["Ra", "8c", 0.25, 0.25, 0.25], ["Cr", "4a", 0, 0, 0], ["Pa", "4b", 0.5, 0.5, 0.5], ["O", "24e", 0.2417, 0, 0]], "relaxed_in": "r²SCAN+U (U = 1 eV on Cr)", "starting_structure": "a guess, made by putting other elements into another crystal's structure, with its cell estimated from like compounds, by learned potentials and a fit to DFT's volumes"}, "ground_state": {"method": "r²SCAN+U", "program": "dft", "energy_above_hull_meV_per_atom": 0}, "notes_on_the_results": {"notes": ["By their coarse meshes of k-points, the list's energies can be several meV off.", "Spins are opposed in 2/3 of the Cr–Cr pairs at 5.98 Å and in none at 8.46 Å. The spins form alternating (100) layers, 4.2 Å apart.", "This is the lowest state found from four collinear starts. The list's distances and energies, per Cr, are from rougher runs with fewer k-points, on the structure relaxed from parallel spins. With the full k-points, and relaxed only where that promised a gain, this state lies 5.5 meV per Cr below parallel spins. Relaxing this order promised next to no gain, so its structure is the one to which the parallel start relaxed. In the list, the state at +3289 is a metal."]}}